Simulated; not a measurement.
{"formula": "CuMoO4", "space_group": "P-1", "property": "magnetic ground state among collinear orders", "method": {"name": "r²SCAN", "program": "dft", "known_error": "On insulators without a U in our tests, it told rightly whether a magnet has a net moment or is an antiferromagnet in 124 of 135, missed measured ordered moments by 0.4 μB on average, and gave an order to 9 of 22 that really have none. Its competing phases and elements may have used any of our builds. Put on one zero, their energies agreed within 0.13 meV per atom in nine of ten, but about one magnetic run in fifty ended in another state."}, "notes": ["The moments are spins alone, and a site's is that within a sphere whose radius is about 0.4 of its atom's shortest bond.", "A label such as Cu1 counts that element's sites, in the structure's order.", "A crystal with this formula and space group has been made, but this one began from another, predicted structure, and needn't have the same arrangement of atoms."], "caution": "Some of these results are doubtful; see the notes after them.", "structure": {"cell": {"a": 6.315, "b": 7.158, "c": 7.373, "alpha": 74.16, "beta": 73.01, "gamma": 85.3}, "sites": [["Cu", "2i", 0.1857, 0.1869, 0.1611], ["Cu", "2i", 0.1921, 0.8021, 0.499], ["Mo", "2i", 0.218, 0.2348, 0.64], ["Mo", "2i", 0.2205, 0.7685, 0.9947], ["O", "2i", 0.1306, 0.1879, 0.4328], ["O", "2i", 0.1389, 0.8569, 0.7551], ["O", "2i", 0.1442, 0.8071, 0.2485], ["O", "2i", 0.1421, 0.1595, 0.9208], ["O", "2i", 0.2109, 0.5227, 0.0414], ["O", "2i", 0.2186, 0.4816, 0.5907], ["O", "2i", 0.4992, 0.1724, 0.0904], ["O", "2i", 0.5031, 0.8301, 0.4206]], "relaxed_in": "r²SCAN", "starting_structure": "a calculated one from the Open Quantum Materials Database"}, "values": {"magnetic_order": "antiferromagnetic", "kind_of_order_is_decided_in_this_method": true, "net_moment_μB_per_formula_unit": 0.0, "site_moments_μB": {"Cu1": [0.67, -0.67], "Cu2": [0.67, -0.67], "O1": [0.04, -0.04], "O2": [0.03, -0.03], "O3": [0.05, -0.05], "O4": [0.06, -0.06], "O7": [0.05, -0.05], "O8": [0.05, -0.05]}, "list_of_orders": [{"order": "spins opposed in none of the Cu1–Cu2 pairs at 2.90 Å, none at 3.18 Å, all of the Cu1–Cu1 pairs at 5.00 Å and all of the Cu2–Cu2 pairs at 5.10 Å", "energy_meV_per_magnetic_atom": -3.3}, {"order": "spins opposed in none of the Cu1–Cu2 pairs at 2.90 Å, none at 3.18 Å, all of the Cu1–Cu1 pairs at 5.00 Å and none of the Cu2–Cu2 pairs at 5.10 Å", "energy_meV_per_magnetic_atom": -3.2}, {"order": "spins opposed in none of the Cu1–Cu2 pairs at 2.90 Å, all at 3.18 Å, none of the Cu1–Cu1 pairs at 5.00 Å and all of the Cu2–Cu2 pairs at 5.10 Å", "energy_meV_per_magnetic_atom": -2.9}, {"order": "the ground state's order (spins opposed in all of the Cu1–Cu2 pairs at 2.90 Å, none at 3.18 Å, none of the Cu1–Cu1 pairs at 5.00 Å and none of the Cu2–Cu2 pairs at 5.10 Å)", "energy_meV_per_magnetic_atom": -2.6}, {"order": "parallel spins", "energy_meV_per_magnetic_atom": 0}]}, "ground_state": {"method": "r²SCAN", "program": "dft", "energy_above_hull_meV_per_atom": 16}, "notes_on_the_results": {"notes": ["By their coarse meshes of k-points, the list's energies can be several meV off.", "The crystal lies 16 meV per atom above another structure of this formula, a measured one (COD 1535336) in space group P-1 too but with its atoms arranged differently.", "Spins are opposed in all of the Cu1–Cu2 pairs at 2.93 Å and in none at 3.18 Å. The spins form (011) layers 2.0 to 3.7 Å apart, two up and two down.", "This is the lowest state found from 35 collinear starts. The list's distances and energies, per Cu, are from rougher runs with fewer k-points, on the structure relaxed from parallel spins. With the two compared states relaxed and with the full k-points, this state lies 3.7 meV per Cu below parallel spins. The order that is lowest in the list has no final run to set against this one, so the pattern of the opposed spins is in doubt. The list leaves out further states, from −2.7 up.", "Without a U, the gap in r²SCAN of a compound with moments on an open d shell can be several times too narrow."]}}